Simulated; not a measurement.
{"formula": "MgTiIr4Zn2", "space_group": "P4/mmm", "property": "electric field gradients and quadrupole couplings", "method": {"name": "r²SCAN", "program": "dft", "known_error": "These runs use's own PAW data, which differ from the ground state's."}, "notes": ["The gradients are for atoms at rest. Vzz is the tensor's principal value of largest size. A coupling is the size of eQVzz/h, for the isotope's tabulated quadrupole moment Q (Stone, IAEA, INDC(NDS)-0833, 2021). A site's number counts its element's sites in the structure's order.", "Spin–orbit coupling is left out, which can move the gradients at and beside Ir. In our tests it moved some heavy elements' by next to nothing, and Bi's in Bi₂Se₃ by over half."], "caution": "Some of these results are doubtful; see the notes after them.", "values": {"sites": {"Mg": {"Vzz_1e21_V_per_m2": 0.1, "asymmetry": 0.0, "isotope": "25Mg", "quadrupole_coupling_size_MHz": 0.466, "highest_NQR_line_MHz": 0.14}, "Ti": {"Vzz_1e21_V_per_m2": -0.42, "asymmetry": 0.0, "isotope": "49Ti", "quadrupole_coupling_size_MHz": 2.48, "highest_NQR_line_MHz": 0.532}, "Ir": {"Vzz_1e21_V_per_m2": -2.44, "asymmetry": 0.32, "Vzz_axis": "at right angles to c", "isotope": "191Ir", "quadrupole_coupling_size_MHz": 48.1, "highest_NQR_line_MHz": 24.5}, "Zn1": {"Vzz_1e21_V_per_m2": -0.48, "asymmetry": 0.0, "isotope": "67Zn", "quadrupole_coupling_size_MHz": 1.43, "highest_NQR_line_MHz": 0.429}, "Zn2": {"Vzz_1e21_V_per_m2": 0.44, "asymmetry": 0.0, "isotope": "67Zn", "quadrupole_coupling_size_MHz": 1.31, "highest_NQR_line_MHz": 0.393}}}, "structure": {"cell": {"a": 4.298, "c": 6.083}, "sites": [["Mg", "1a", 0, 0, 0], ["Ti", "1d", 0.5, 0.5, 0.5], ["Ir", "4i", 0, 0.5, 0.2527], ["Zn", "1b", 0, 0, 0.5], ["Zn", "1c", 0.5, 0.5, 0]], "relaxed_in": "r²SCAN", "starting_structure": "a calculated one from the Open Quantum Materials Database"}, "ground_state": {"method": "r²SCAN", "program": "dft", "energy_above_hull_meV_per_atom": 31, "magnetic_order": "none"}, "notes_on_the_results": {"notes": ["At Ir, a coarser mesh of k-points changes the gradient by 13%.", "By Löwdin's projections in the DFT code, Ir's d orbitals hold 8.34 electrons, and dxy + dx²−y² − (dxz + dyz)/2 − dz² is −0.10, with z along the axis of Vzz. These counts move charge from anions to cations, so they compare only between sites with like neighbours, and to about 0.03 electron. A positive imbalance makes Vzz more positive, but uneven p orbitals, which aren't counted, often outweigh it.", "The gradient at Ir is less sure than the known error says.", "At Mg, Ti, Zn1 and Zn2, a coarser mesh of k-points may change the gradient by up to a quarter, or by 0.04 × 10²¹ V/m² where it is small."]}, "run_times": {"this_property": ["r²SCAN single point with electric field gradients (8 atoms, 3,528 k-points): 2.4 min on 4 vCPUs (Intel Xeon).", "r²SCAN single point with electric field gradients on a coarser k-mesh as a check (8 atoms, 1,694 k-points): 56 s on 4 vCPUs (Intel Xeon).", "r²SCAN single point (8 atoms, 768 k-points): 32 s on 4 vCPUs (Intel Xeon).", "Together these used 16 vCPU-minutes."]}}